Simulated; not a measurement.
{"formula": "CaZn2AlSi", "space_group": "I-4m2", "property": "electric field gradients and quadrupole couplings", "method": {"name": "r²SCAN", "program": "dft", "known_error": "In our tests on 74 crystals, 83 quadrupole couplings of various elements lay typically 10% from the measured ones, and within 25% four times in five, though small ones can be far off."}, "notes": ["The gradients are for atoms at rest. Vzz is the tensor's principal value of largest size. A coupling is the size of eQVzz/h, for the isotope's tabulated quadrupole moment Q (Stone, IAEA, INDC(NDS)-0833, 2021)."], "caution": "Some of these results are doubtful; see the notes after them.", "structure": {"cell": {"a": 4.015, "c": 11.243}, "sites": [["Ca", "2a", 0, 0, 0], ["Zn", "4e", 0, 0, 0.3913], ["Al", "2c", 0, 0.5, 0.25], ["Si", "2d", 0, 0.5, 0.75]], "relaxed_in": "r²SCAN", "starting_structure": "a calculated one from the Open Quantum Materials Database"}, "values": {"sites": {"Ca": {"Vzz_1e21_V_per_m2": 1.47, "asymmetry": 0.0, "isotope": "43Ca", "quadrupole_coupling_size_MHz": 1.45, "highest_NQR_line_MHz": 0.311}, "Zn": {"Vzz_1e21_V_per_m2": -4.22, "asymmetry": 0.52, "isotope": "67Zn", "quadrupole_coupling_size_MHz": 12.5, "highest_NQR_line_MHz": 3.56}, "Al": {"Vzz_1e21_V_per_m2": -2.74, "asymmetry": 0.0, "Vzz_axis": "along c", "isotope": "27Al", "quadrupole_coupling_size_MHz": 9.72, "highest_NQR_line_MHz": 2.92}, "Si": {"Vzz_1e21_V_per_m2": -2.04, "asymmetry": 0.0}}}, "ground_state": {"method": "r²SCAN", "program": "dft", "energy_above_hull_meV_per_atom": 75, "magnetic_order": "none"}, "notes_on_the_results": {"notes": ["By Löwdin's projections, Al's p orbital along the axis of Vzz holds 1.16 electrons, and the two across it 0.74 each on average. These counts move charge from anions to cations, so they compare only between sites with like neighbours, and to about 0.03 electron. In our tests such counts followed large changes of a gradient, but not always those of about 10%.", "At Ca, Zn and Si, a coarser mesh of k-points may change the gradient by up to a quarter, or by 0.04 × 10²¹ V/m² where it is small.", "The remaining notes are on the crystal's structure and ground state.", "The crystal lies 75 meV per atom above another structure of this formula, one from Alexandria in space group Imm2."]}, "run_times": {"this_property": ["r²SCAN single point with electric field gradients, 2 runs (5 atoms): 16 s (2,048 k-points) and 34 s (4,608 k-points) on 4 vCPUs (Intel Xeon).", "r²SCAN single point (5 atoms, 972 k-points): 17 s on 4 vCPUs (Intel Xeon).", "Together these used 4.5 vCPU-minutes."]}}